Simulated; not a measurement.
{"material": "ZrVSi on AlN(000-1)", "family": "contacts to nitride semiconductors", "design": {"semiconductor": "AlN", "face": "(000-1)", "contact": "ZrVSi"}, "name": "ZrVSi on AlN(000-1)", "semiconductor": "AlN", "semiconductor_face": "(000-1)", "contact": "ZrVSi", "contact_structure": "relaxed from COD 9008332", "contact_space_group": "P4/nmm", "spin": "none, so any magnetic order is left out", "terminating_element": null, "segregated_element": null, "method": "Periodic cells of alternating semiconductor and contact, each with two interfaces and its own orientation of the contact, which takes the strain. The learned potential PET-MAD chose each cell's endings and arrangement. Our DFT code then relaxed all but the semiconductor's middle in r²SCAN (PAW, 480 eV). A barrier joins r²SCAN's Fermi level to the bulk's HSE06 band edges through the electrostatic potential in that middle, with spin–orbit coupling in the valence edge. It is the named face's, and the interface energy is the mean of that face's and the opposite one's. The interface energy is against the bulk semiconductor and the strained contact, whose strain energy is the learned potential's, at the chemical potentials given, which are in the middle of any range that is left free, and against the pure element for any added atoms. That with no reservoir has each cell at the potentials that favour it least, of those that the two crystals allow. A relaxation has settled once its forces are under 0.12 eV/Å and the next step promises under 0.03 eV, or once they are under 0.35 eV/Å and two steps have gained under 0.03 eV.", "check_against_measurements": {"summary": "This method failed its comparison with measurements on such contacts. Against published electron barriers of 13 contacts on GaN and AlN, it was 1.16 eV off (root mean square), though studies of n-type and p-type layers differ by more than that among themselves. Within one study, the difference between two contacts was 1.00 eV off, which is worse than the 0.42 eV of predicting none. AlGaN₂, BN, most compounds and interface energies are unchecked. That comparison came before the search was made to favour stoichiometric faces, and a rerun of most of its cases was still worse than predicting none. The calculated gaps of GaN and AlN are 3.15 and 5.61 eV, against a measured 3.43 (Liu et al., MRS Proceedings) and 6.02 (Physical Review B 82, 075208, 2010). So these values are this method's, and aren't known to be a real contact's.", "properties": {}}, "notes": ["with one cell, the barrier is that of the arrangement found, and another search could give a different one", "on this polar face the barrier is rough, as the potential's slope in the semiconductor's middle is followed in a straight line to the face", "every interface is clean and at 0 K; the search lets the outer 3 to 4 Å of each crystal mix, which for a reactive metal can take up most or all of the contact, as that may be only 11 Å thick", "the search is short and can miss the lowest arrangement, and the barriers have no image lowering or band bending", "the k-mesh is shifted to leave out the zone's centre, so states at a band's very edge aren't sampled; a negative barrier means that the Fermi level lies in the band, and its size is rough", "VASP supplied the band edges' small steps from the k-mesh to the true extrema, and the spin–orbit shift", "in choosing the cells, any more or less N than a stoichiometric face has was priced at whichever end of the semiconductor's range of chemical potentials favours it least", "the search could add or remove outer atoms, so the element that meets the contact needn't be the one that usually ends this face"], "electron_barrier_eV": 2.63, "hole_barrier_eV": 2.98, "hse06_band_gap_eV": 5.61, "interface_energy_J_per_m2": 1.91, "interface_energy_with_no_reservoir_J_per_m2": 2.37, "values_are": "means over the cells", "cells_without_a_result": 0, "barrier_standard_error_eV": 0.27, "barrier_standard_error_is": "from the 0.27 eV by which such a contact's cells usually scatter", "chemical_potentials_against_the_elements_eV": {"Al": -1.63, "N": -1.63, "Zr": -0.81, "V": -0.81, "Si": -0.81}, "cells": [{"contact_face": "(001)", "contact_strains_percent": [3.4, -0.5], "area_angstrom2": 41.8, "formula": "Al45N45Si15V12Zr15", "electron_barrier_eV": 2.63, "hole_barrier_eV": 2.98, "interface_energy_J_per_m2": 1.91, "rough_electron_barrier_at_the_opposite_face_eV": 2.47, "k_mesh": [6, 4, 1], "largest_force_eV_per_angstrom": 0.09, "relaxation_settled": true, "thickest_mixed_layer_angstrom": 0.0, "contact_atoms": 42, "contact_atoms_over_3.6_angstrom_from_the_semiconductors": 30, "structure_from_the_learned_potential": {"lattice_angstrom": [[4.659, 2.69, 0.0], [-6.212, 5.38, 0.0], [-1.135, 0.54, 39.894]], "species": ["Zr", "Zr", "Zr", "Zr", "Zr", "Zr", "Si", "Si", "Si", "Al", "Al", "Al", "Al", "Al", "N", "N", "N", "N", "N", "Al", "Al", "Al", "Al", "Al", "N", "N", "N", "N", "N", "Al", "Al", "Al", "Al", "Al", "N", "N", "N", "N", "N", "Al", "Al", "Al", "Al", "Al", "N", "N", "N", "N", "N", "Al", "Al", "Al", "Al", "Al", "N", "N", "N", "N", "N", "Al", "Al", "Al", "Al", "Al", "N", "N", "N", "N", "N", "Al", "Al", "Al", "Al", "Al", "N", "N", "N", "N", "N", "Al", "Al", "Al", "Al", "Al", "N", "N", "N", "N", "N", "Al", "Al", "Al", "Al", "Al", "N", "N", "N", "N", "N", "Zr", "Zr", "Zr", "Si", "Si", "Si", "V", "V", "V", "V", "V", "V", "Si", "Si", "Si", "Zr", "Zr", "Zr", "Zr", "Zr", "Zr", "Si", "Si", "Si", "V", "V", "V", "V", "V", "V", "Si", "Si", "Si"], "cartesian_positions_angstrom": [[-3.971, 4.287, -15.31], [3.277, 2.493, -15.309], [-0.351, 3.388, -15.299], [1.94, 4.712, -13.246], [-1.625, 5.651, -13.169], [0.973, 1.153, -13.17], [3.298, 2.533, -12.565], [-3.928, 4.288, -12.565], [-0.435, 3.339, -12.519], [1.564, 2.732, -10.321], [0.044, 5.365, -10.321], [-3.145, 5.356, -10.291], [-1.592, 8.045, -10.291], [-1.516, 2.709, -10.182], [1.517, 0.913, -9.748], [-1.556, 6.235, -9.749], [-3.097, 3.578, -9.632], [3.104, 3.597, -9.631], [0.04, 3.608, -9.611], [1.543, 0.908, -7.772], [-1.55, 6.262, -7.772], [-3.107, 3.584, -7.722], [3.103, 3.585, -7.722], [0.014, 3.594, -7.708], [-1.545, 8.056, -7.203], [-3.114, 5.391, -7.203], [1.557, 2.68, -7.162], [-0.006, 5.388, -7.163], [-1.548, 2.691, -7.161], [-3.107, 5.385, -5.274], [-1.551, 2.691, -5.253], [-0.003, 5.384, -5.255], [0.004, -0.005, -5.274], [1.556, 2.684, -5.255], [1.551, 0.89, -4.689], [-3.107, 3.592, -4.692], [-1.558, 6.276, -4.689], [3.111, 3.583, -4.691], [0.004, 3.587, -4.687], [1.553, 0.897, -2.781], [-3.106, 3.586, -2.781], [-1.553, 6.276, -2.781], [3.106, 3.586, -2.781], [0.0, 3.586, -2.781], [-3.106, 5.38, -2.193], [-1.553, 2.69, -2.193], [0.0, 5.38, -2.193], [0.0, 0.0, -2.193], [1.553, 2.69, -2.193], [-3.106, 5.38, -0.294], [-1.553, 2.69, -0.294], [0.0, 5.38, -0.294], [0.0, 0.0, -0.294], [1.553, 2.69, -0.294], [1.553, 0.897, 0.294], [-3.106, 3.586, 0.294], [-1.553, 6.276, 0.294], [3.106, 3.586, 0.294], [0.0, 3.586, 0.294], [1.553, 0.897, 2.193], [-3.106, 3.586, 2.193], [-1.553, 6.276, 2.193], [3.106, 3.586, 2.193], [0.0, 3.586, 2.193], [-3.106, 5.38, 2.781], [-1.553, 2.69, 2.781], [0.0, 5.38, 2.781], [0.0, 0.0, 2.781], [1.553, 2.69, 2.781], [-3.11, 5.379, 4.673], [-1.548, 2.686, 4.674], [-0.002, 5.376, 4.673], [-0.001, 0.006, 4.674], [1.56, 2.693, 4.672], [1.55, 0.905, 5.282], [-3.105, 3.58, 5.27], [-1.558, 6.28, 5.269], [3.108, 3.587, 5.301], [0.006, 3.579, 5.282], [-1.567, 6.28, 7.148], [-3.11, 3.572, 7.148], [1.546, 0.918, 7.167], [0.013, 3.57, 7.167], [3.119, 3.594, 7.198], [-0.021, 5.366, 7.736], [-3.128, 5.368, 7.737], [-6.193, 5.373, 7.799], [-1.549, 2.708, 7.8], [1.575, 2.703, 7.83], [-0.1, 5.34, 9.584], [-3.188, 5.312, 9.585], [-6.161, 5.349, 9.691], [-1.554, 2.748, 9.692], [1.656, 2.75, 9.748], [-3.215, 3.532, 10.253], [-1.654, 6.209, 10.254], [3.249, 3.668, 10.332], [1.589, 0.94, 10.384], [0.056, 3.596, 10.384], [-0.094, 1.739, 12.119], [-2.783, 6.225, 12.212], [0.891, 5.24, 12.212], [-1.51, 3.936, 13.186], [-5.111, 4.796, 13.188], [2.158, 3.041, 13.236], [3.97, 2.587, 14.88], [-1.989, 2.148, 14.88], [0.317, 3.48, 14.88], [1.618, 1.23, 14.882], [-0.988, 5.707, 14.888], [-3.318, 4.363, 14.888], [-2.785, 6.168, 16.642], [0.842, 5.264, 16.642], [-0.182, 1.688, 16.643], [-1.489, 3.925, 17.446], [2.147, 3.034, 17.445], [-5.111, 4.82, 17.446], [-2.778, 6.17, 19.509], [0.845, 5.272, 19.509], [-0.187, 1.688, 19.509], [-1.486, 3.927, 20.304], [2.142, 3.032, 20.306], [-5.108, 4.824, 20.306], [-3.298, 4.378, 22.066], [0.324, 3.477, 22.063], [3.95, 2.585, 22.069], [-0.972, 5.721, 22.064], [-2.001, 2.135, 22.067], [1.623, 1.239, 22.069], [-2.776, 6.168, 23.857], [0.842, 5.271, 23.842], [-0.189, 1.689, 23.857]]}, "structure_relaxed_in_r2scan": {"lattice_angstrom": [[4.659, 2.69, 0.0], [-6.212, 5.38, 0.0], [-1.16, 0.527, 39.881]], "species": ["Zr", "Zr", "Zr", "Zr", "Zr", "Zr", "Si", "Si", "Si", "Al", "Al", "Al", "Al", "Al", "N", "N", "N", "N", "N", "Al", "Al", "Al", "Al", "Al", "N", "N", "N", "N", "N", "Al", "Al", "Al", "Al", "Al", "N", "N", "N", "N", "N", "Al", "Al", "Al", "Al", "Al", "N", "N", "N", "N", "N", "Al", "Al", "Al", "Al", "Al", "N", "N", "N", "N", "N", "Al", "Al", "Al", "Al", "Al", "N", "N", "N", "N", "N", "Al", "Al", "Al", "Al", "Al", "N", "N", "N", "N", "N", "Al", "Al", "Al", "Al", "Al", "N", "N", "N", "N", "N", "Al", "Al", "Al", "Al", "Al", "N", "N", "N", "N", "N", "Zr", "Zr", "Zr", "Si", "Si", "Si", "V", "V", "V", "V", "V", "V", "Si", "Si", "Si", "Zr", "Zr", "Zr", "Zr", "Zr", "Zr", "Si", "Si", "Si", "V", "V", "V", "V", "V", "V", "Si", "Si", "Si"], "cartesian_positions_angstrom": [[-3.953, 4.292, -15.278], [3.294, 2.507, -15.275], [-0.33, 3.399, -15.262], [1.962, 4.723, -13.227], [-1.602, 5.658, -13.177], [0.992, 1.169, -13.174], [3.33, 2.524, -12.544], [-3.916, 4.312, -12.545], [-0.416, 3.355, -12.495], [1.566, 2.73, -10.315], [0.041, 5.37, -10.317], [-3.16, 5.342, -10.309], [-1.614, 8.041, -10.308], [-1.502, 2.72, -10.199], [1.507, 0.907, -9.738], [-1.567, 6.232, -9.739], [-3.089, 3.569, -9.628], [3.1, 3.611, -9.628], [0.045, 3.612, -9.6], [1.537, 0.904, -7.796], [-1.554, 6.258, -7.797], [-3.108, 3.58, -7.743], [3.098, 3.589, -7.742], [0.012, 3.593, -7.724], [-1.552, 8.055, -7.196], [-3.118, 5.388, -7.196], [1.556, 2.678, -7.156], [-0.009, 5.388, -7.156], [-1.55, 2.692, -7.15], [-3.11, 5.384, -5.283], [-1.553, 2.69, -5.258], [-0.005, 5.384, -5.262], [0.002, -0.006, -5.283], [1.554, 2.683, -5.262], [1.55, 0.891, -4.682], [-3.107, 3.591, -4.683], [-1.56, 6.276, -4.682], [3.109, 3.582, -4.683], [0.002, 3.588, -4.678], [1.553, 0.897, -2.781], [-3.106, 3.586, -2.781], [-1.553, 6.276, -2.781], [3.106, 3.586, -2.781], [0.0, 3.586, -2.781], [-3.106, 5.38, -2.193], [-1.553, 2.69, -2.193], [0.0, 5.38, -2.193], [0.0, 0.0, -2.193], [1.553, 2.69, -2.193], [-3.106, 5.38, -0.294], [-1.553, 2.69, -0.294], [0.0, 5.38, -0.294], [0.0, 0.0, -0.294], [1.553, 2.69, -0.294], [1.553, 0.897, 0.294], [-3.106, 3.586, 0.294], [-1.553, 6.276, 0.294], [3.106, 3.586, 0.294], [0.0, 3.586, 0.294], [1.553, 0.897, 2.193], [-3.106, 3.586, 2.193], [-1.553, 6.276, 2.193], [3.106, 3.586, 2.193], [0.0, 3.586, 2.193], [-3.106, 5.38, 2.781], [-1.553, 2.69, 2.781], [0.0, 5.38, 2.781], [0.0, 0.0, 2.781], [1.553, 2.69, 2.781], [-3.11, 5.38, 4.682], [-1.549, 2.686, 4.683], [-0.001, 5.376, 4.682], [-0.0, 0.005, 4.683], [1.561, 2.694, 4.682], [1.551, 0.905, 5.271], [-3.104, 3.582, 5.262], [-1.556, 6.279, 5.262], [3.11, 3.589, 5.29], [0.006, 3.58, 5.27], [-1.566, 6.281, 7.158], [-3.108, 3.572, 7.158], [1.549, 0.916, 7.173], [0.016, 3.572, 7.172], [3.122, 3.595, 7.208], [-0.02, 5.367, 7.717], [-3.125, 5.368, 7.717], [-6.189, 5.374, 7.775], [-1.545, 2.711, 7.775], [1.576, 2.702, 7.804], [-0.089, 5.346, 9.588], [-3.179, 5.318, 9.588], [-6.16, 5.354, 9.694], [-1.549, 2.746, 9.692], [1.651, 2.745, 9.747], [-3.203, 3.536, 10.218], [-1.644, 6.216, 10.22], [3.239, 3.662, 10.282], [1.594, 0.939, 10.343], [0.058, 3.599, 10.345], [-0.109, 1.736, 12.134], [-2.78, 6.227, 12.219], [0.897, 5.242, 12.22], [-1.502, 3.934, 13.186], [-5.117, 4.808, 13.186], [2.151, 3.038, 13.226], [3.952, 2.58, 14.892], [-2.001, 2.142, 14.892], [0.312, 3.476, 14.886], [1.605, 1.225, 14.889], [-0.986, 5.722, 14.895], [-3.307, 4.36, 14.893], [-2.792, 6.164, 16.643], [0.835, 5.266, 16.643], [-0.193, 1.685, 16.644], [-1.495, 3.924, 17.448], [2.139, 3.032, 17.448], [-5.118, 4.819, 17.448], [-2.79, 6.163, 19.504], [0.835, 5.268, 19.504], [-0.197, 1.684, 19.504], [-1.492, 3.924, 20.317], [2.134, 3.029, 20.317], [-5.118, 4.819, 20.318], [-3.303, 4.376, 22.071], [0.322, 3.475, 22.072], [3.939, 2.578, 22.073], [-0.98, 5.718, 22.079], [-2.002, 2.133, 22.078], [1.611, 1.232, 22.076], [-2.788, 6.165, 23.839], [0.84, 5.27, 23.826], [-0.195, 1.684, 23.84]]}}], "notes_on_the_results": {"notes": ["the search could add or remove atoms at the chemical potentials given, as if from a reservoir, and the interface energy includes what that gained; had the two crystals been their only source, with pure elements left over, the same cells would give 2.37 J/m², or less if those elements reacted in turn"]}, "run_times": ["structure search with the learned potential PET-MAD (132 atoms): 565 s on 16 vCPUs (Intel Xeon).", "r²SCAN relaxation in our DFT code (132 atoms): 161 s on 16 vCPUs (AMD EPYC).", "r²SCAN single point in our DFT code (132 atoms): 381 s on 16 vCPUs (AMD EPYC)."]}